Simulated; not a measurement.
{"formula": "SrAl2As2O7", "space_group": "R32", "property": "large polarons", "method": {"name": "r²SCAN, by Fröhlich's model and Feynman's solution of it, from the band masses, the Born charges and the vibrations at Γ", "program": "dft", "known_error": "In our tests on six simple semiconductors and halides, the electrons' coupling lay within 20% of the value that follows from measurements in five (listed by Devreese, arXiv:cond-mat/0004497) and was half of it in CuCl (whose measured phonon we took from memory), and holes, edges of d or f bands and compounds of Pb, Bi or Po weren't tested."}, "notes": ["Spin–orbit coupling is left out. Where an edge is made of the levels of As, other than s levels, it can change that carrier's mass severalfold, and the other values change with the mass.", "Masses are in electron masses, at the polar phonons' energy from each band edge, and α is the Fröhlich coupling. The model leaves out short-range forces, which can trap a carrier whatever its α.", "Here k is in the reciprocal vectors of the cell that is given.", "The remaining notes are on the crystal's structure and ground state.", "The gap in r²SCAN is typically 20 to 30% too narrow, by our tests."], "caution": "Some of these results are doubtful; see the notes after them.", "values": {"electron_frohlich_coupling": 4.37, "electron_polaron_binding_meV": 243, "electron_polaron_mass_m_e": null, "hole_frohlich_coupling": 10.5, "hole_polaron_binding_meV": null, "hole_polaron_mass_m_e": null, "mean_longitudinal_polar_phonon_meV": 53}, "structure": {"cell": {"a": 5.2, "c": 23.623}, "sites": [["Sr", "3a", 0, 0, 0], ["Al", "6c", 0, 0, 0.4283], ["As", "6c", 0, 0, 0.2284], ["O", "3b", 0, 0, 0.5], ["O", "18f", 0.0123, 0.4052, 0.9334]], "relaxed_in": "r²SCAN", "starting_structure": "a calculated one from the Open Quantum Materials Database"}, "ground_state": {"method": "r²SCAN", "program": "dft", "energy_above_hull_meV_per_atom": 1, "magnetic_order": "none"}, "notes_on_the_results": {"notes": ["ε∞ is 2.94 and ε₀ is 6.83, and 1/ε∞ − 1/ε₀, as a mean over directions, is 0.192. The longitudinal polar modes that screen most lie between 18 and 103 meV. One mean stands for them only roughly.", "Electrons, at a point near k = (0.31, 0.35, 1): the conductivity mass is 1.3, and α uses ⟨√m⟩² = 1.8. Summed over the polar modes, α is 4.37, and with a mean phonon of 52 meV the length √(ħ/2mω) is 6.4 Å. The polaron is bound by 243 meV, and its mass is 6.9. With the band's anisotropy, the coupling is taken to add to the polaron's mass as α = 5.61 would in a round band. By direction and band, the masses run from about 0.85 to 16 or more, so one mass stands for them only roughly. The polaron's mass counts as no value, since at so strong a coupling it rises steeply with any error in α, and the carrier may trap itself.", "Holes, at Γ: the conductivity mass is 4.3, and α uses ⟨√m⟩² = 9.9. Summed over the polar modes, α is 10.46, and with a mean phonon of 54 meV the length √(ħ/2mω) is 2.7 Å. The polaron is bound by 781 meV, and its mass is 34000. With the band's anisotropy, the coupling is taken to add to the polaron's mass as α = 25.64 would in a round band. By direction and band, the masses run from about 1.0 to 78 or more, so one mass stands for them only roughly. The polaron's binding and mass count as no value, since so strongly coupled a carrier may well trap itself and hop, which a large polaron's model doesn't describe."]}, "run_times": {"this_property": ["r²SCAN DFPT Γ-point phonons, permittivity and Born charges with their ground state (12 atoms, 49 k-points, further k-points of its own for the field's response): 20 s on 16 vCPUs (AMD EPYC).", "r²SCAN single point with band energies (12 atoms, 49 k-points, bands at 197 k-points): 10 s on 16 vCPUs (AMD EPYC).", "r²SCAN single point with band energies, 2 runs (12 atoms, 49 k-points): 10 s (bands at 8 k-points) and 23 s (bands at 56 k-points) on 4 vCPUs (AMD EPYC).", "Together these used 10 vCPU-minutes."]}}